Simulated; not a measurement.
{"formula": "Y2As4O9", "space_group": "P-1", "property": "lattice thermal conductivity", "of": {"temperature_K": 600}, "method": {"name": "the phonons' Boltzmann equation with three-phonon, four-phonon and isotope scattering, and wave-like tunnelling between branches, on forces from r²SCAN", "program": "The DFT code, phono3py 4.13 and FourPhonon 1.3, with our own scripts for the force constants", "known_error": "In our tests near 300 K, some in PBEsol, crystals that were too anharmonic for this method or had imaginary modes came out at 0.3 to 4 times the measured value."}, "notes": ["The crystal is taken as perfectly ordered, and any mixing of its elements on one kind of site, as in a solid solution, would usually lower the conductivity, and greatly if their masses differ widely.", "An element's sites are numbered in the order in which the structure lists them.", "Wavevectors q are in the reciprocal axes of the conventional cell.", "The remaining notes are on the crystal's structure and ground state.", "The gap in r²SCAN is typically 20 to 30% too narrow, by our tests."], "caution": "Some of these results are doubtful; see the notes after them.", "structure": {"cell": {"a": 6.7, "b": 7.444, "c": 9.613, "alpha": 95.73, "beta": 104.07, "gamma": 104.51}, "sites": [["Y", "2i", 0.2224, 0.0318, 0.409], ["Y", "2i", 0.2565, 0.5594, 0.3813], ["As", "2i", 0.1849, 0.2714, 0.0715], ["As", "2i", 0.2433, 0.4177, 0.7112], ["As", "2i", 0.3077, 0.8525, 0.7047], ["As", "2i", 0.3212, 0.743, 0.0846], ["O", "2i", 0.014, 0.729, 0.3332], ["O", "2i", 0.1001, 0.829, 0.0004], ["O", "2i", 0.1249, 0.6041, 0.645], ["O", "2i", 0.1274, 0.966, 0.6232], ["O", "2i", 0.1774, 0.5156, 0.1223], ["O", "2i", 0.2189, 0.247, 0.2528], ["O", "2i", 0.3427, 0.3743, 0.559], ["O", "2i", 0.3745, 0.8426, 0.2644], ["O", "2i", 0.4103, 0.8296, 0.5505]], "relaxed_in": "r²SCAN", "starting_structure": "a guess, made by putting other elements into another crystal's structure, and relaxing or resizing it with learned potentials"}, "values": {"conductivity_W_per_m_K": null}, "ground_state": {"method": "r²SCAN", "program": "dft", "energy_above_hull_meV_per_atom": 8, "magnetic_order": "none"}, "notes_on_the_results": {"notes": ["The conductivity isn't settled, since at 600 K the calculated widths of its phonons are on average 18.6% of their frequencies, counting none as over 100%, and we trust this perturbation theory only up to 8%. Without four-phonon scattering, whose calculated rates are unsure once they are so high, the mean width would be 6.4%. The fitted force constants give no imaginary phonon.", "The solution itself came to 0.74 W/(m K), as a mean over directions. That and the figures below may be far off, and count as no values. In our tests, crystals that were too anharmonic mostly came out at 0.4 to 0.9 times their measured conductivities, but CuI at 4 times. The force constants were fitted to the forces in 142 randomly displaced supercells, with Born charges found by perturbation theory with r²SCAN.", "By direction, the solution came to 0.76 W/(m K) along a, 0.80 along b and 0.63 along c, and its principal values are 0.59, 0.78 and 0.84. The lowest lies 25° from c.", "The heat capacity is 2.60 MJ/(m³ K). In displacements as large as classical thermal motion's, the cubic forces are 21% of the harmonic ones. The strongest bonds set that figure, which says little of a loosely held atom. Over all the modes, most of which carry little heat, the phonons' widths are on average 18.6% of their frequencies, and would be 6.4% without four-phonon scattering. Four-phonon collisions make 44% of the scattering of those that carry the heat.", "Half of the heat is carried by phonons below 168 cm⁻¹, and nine tenths below 676, in a spectrum that reaches 854. Half is carried by free paths of over 0.27 nm, in modes that hold 8.6% of the heat capacity. Half is carried by phonons that are faster than 1.1 km/s, and half by those that live longer than 0.25 ps. These medians follow whichever modes still carry the heat, so more scattering can raise them.", "By frequency, in steps of 100 cm⁻¹ from zero, the shares of the heat are 36, 18, 13, 9, 5, 3, 9 and 5%, with 2% above 800. By branch, counted from the lowest at each wavevector, the first 6 carry 6, 7, 4, 9, 2 and 4%, and the other 84 together 68%.", "These are the 8 modes with the largest shares of the heat on this mesh of 175 wavevectors, each with its number of equivalent wavevectors, its frequency, speed and lifetime, and their joint share: branch 4 at q = (0, 1/5, 0), ×2, 42 cm⁻¹, 3.7 km/s, 0.74 ps, 1.9%; branch 1 at q = (−2/7, 1/5, 1/5), ×2, 31 cm⁻¹, 2.1 km/s, 2.7 ps, 1.5%; branch 2 at q = (1/7, 0, 1/5), ×2, 31 cm⁻¹, 2.4 km/s, 1.4 ps, 0.9%; branch 4 at q = (−1/7, 1/5, 2/5), ×2, 55 cm⁻¹, 3.6 km/s, 0.64 ps, 0.9%; branch 2 at q = (0, 0, 1/5), ×2, 16 cm⁻¹, 2.0 km/s, 1.6 ps, 0.9%; branch 4 at q = (0, 1/5, −1/5), ×2, 47 cm⁻¹, 3.2 km/s, 0.52 ps, 0.9%; branch 1 at q = (1/7, 0, −1/5), ×2, 16 cm⁻¹, 1.9 km/s, 1.5 ps, 0.8%; branch 4 at q = (−1/7, 1/5, 1/5), ×2, 53 cm⁻¹, 3.9 km/s, 0.34 ps, 0.8%. The modes nearest Γ also stand for the longer waves that the mesh misses, so their shares, and those of the lowest frequencies, depend on the mesh. The four-phonon rates are sampled at random, so the lifetime and share of a mode that is scattered mostly that way can be far off.", "It would be 46% higher without four-phonon scattering, the same with one isotope of each element, and the same by relaxation times, which treat every collision as resisting the flow. Tunnelling between modes gives 84% of it, or 0.62 W/(m K), which is left out of the shares of the heat above. In grains of 100 nm, whose walls scatter every phonon, it is 0.74 W/(m K), or 100% as much. That includes 0.62 W/(m K) of tunnelling, which was calculated again with the walls' scattering added to the modes' widths. Of the heat in those grains, tunnelling aside, half is carried below 171 cm⁻¹ and nine tenths below 676, and the lowest three branches carry 17%. With tunnelling, the conductivity within such a grain is 0.76 W/(m K) along a, 0.80 along b and 0.63 along c. Tunnelling isn't calculated again for the mean values without four-phonon scattering and with one isotope of each element, but is held at 0.62 W/(m K).", "By the fitted force constants, the lowest optical mode at Γ is 28 cm⁻¹, moving the atoms mostly along a, with 49% of its kinetic energy on As (23% on As1 and 19% on As4), 41% on O (33% on O2) and 10% on Y; and the lowest mode of the waves that double the cell, at q = (0, 0, 1/2), is 25 cm⁻¹, moving the atoms mostly along a, with 66% of its kinetic energy on As (35% on As1 and 31% on As4) and 32% on O (27% on O2). Under 40 cm⁻¹ the fit can be off by tens of cm⁻¹, and can hide a weak instability. A mode can be low because its atoms are heavy, so these shares needn't show which atom is held most loosely.", "At 600 K its phonons are strongly damped. Heat then also shifts their frequencies, which is left out, and can change the value by a third or more.", "A separate calculation of its harmonic spectrum, by frozen waves, found no imaginary mode at its own wavevectors."]}, "run_times": {"this_property": ["Drawing of randomly displaced supercells: 6 s on 4 vCPUs (AMD EPYC).", "r²SCAN single point, 146 runs: from 7 s (90 atoms, 4 k-points) to 72 s (150 atoms, 4 k-points) on 16 vCPUs, summing to 67 min.", "r²SCAN DFPT permittivity and Born charges with their ground state (30 atoms, 24 k-points, further k-points of its own for the field's response): 37 s on 16 vCPUs (Intel Xeon).", "phono3py and FourPhonon, phonon Boltzmann transport with three-phonon scattering and randomly sampled four-phonon processes, after a fit of force constants to given forces (30 atoms, 175 three-phonon q-points): 24 min on 32 vCPUs (AMD EPYC).", "Together these used 31 vCPU-hours."]}}